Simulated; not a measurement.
{"formula": "MnAlCrO4", "space_group": "Imma", "property": "surface energy and band edges", "of": {"face": "(0 1 0)", "terminations": ["O, with Cr at 0.22 Å beneath it as cut", "MnAlO2, with O at 1.27 Å beneath it as cut"]}, "method": {"name": "r²SCAN+U (U = 1.7 eV on Mn and 1 eV on Cr) on a slab", "program": "dft"}, "notes": ["The cut breaks 8.3 Al–O (1.93 Å), 8.3 Cr–O (2.00 Å) and 4.1 Mn–O (2.03 Å) bonds per nm², for the two new faces together.", "The slab's two sides differ, so its energy and stress are their means, and any pair of numbers is in the order of the terminations.", "With a U, the d or f electrons at a face may have several states, and no other was sought.", "The slab is bare and stoichiometric. A learned potential (PET-OMat) chose its cut.", "The remaining notes are on the crystal's structure and ground state.", "A non-collinear magnetic order, of which none was calculated, may be lower.", "In our tests on oxides, the gap in r²SCAN with a U missed measured ones by 0.5 eV on average, and was about as often too wide as too narrow.", "r²SCAN+U can choose the wrong magnetic order, or give one to a crystal that really has none."], "caution": "Some of these results are doubtful; see the notes after them.", "values": {"mean_surface_energy_J_per_m2": null, "ionisation_energy_eV": null, "electron_affinity_eV": null}, "structure": {"cell": {"a": 5.796, "b": 5.972, "c": 8.33}, "sites": [["Mn", "4e", 0, 0.25, 0.6295], ["Al", "4c", 0.25, 0.25, 0.25], ["Cr", "4a", 0, 0, 0], ["O", "8h", 0, 0.0374, 0.2394], ["O", "8i", 0.2263, 0.25, 0.0211]], "relaxed_in": "r²SCAN+U (U = 1.7 eV on Mn and 1 eV on Cr)", "starting_structure": "a guess, made by putting other elements into another crystal's structure, and relaxing or resizing it with learned potentials", "slab": {"atoms": 84, "thickness_A": 17.9, "surface_cell": {"a": 5.8, "b": 8.33, "gamma": 90.0}}}, "ground_state": {"method": "r²SCAN+U", "program": "dft", "energy_above_hull_meV_per_atom": 0, "magnetic_order": "ferrimagnetic", "kind_of_order_is_decided_in_this_method": false}, "notes_on_the_results": {"notes": ["As cut, the slab has an electric field inside, from a polar cut or from charge that passes between its sides, and it wasn't relaxed. Another termination of this face needn't have one. Such a field tilts a slab's levels, and makes its energy depend on its thickness. So its figures are unreliable, and none is given as a value.", "The remaining notes are on the crystal's structure and ground state.", "The magnetic order is undecided, since the lowest states are too close to rank with confidence.", "The gap depends on the order: in r²SCAN+U and on the same k-points, another state, with opposed spins and no net moment, has a gap that is 0.34 eV wider."], "on_the_method": {"known_error": "None applies, since it gives no value."}}, "run_times": {"this_property": ["The learned potential PET-OMat, first guess at the structure, which DFT may not use (14 atoms): 9 s on 4 vCPUs (Intel Xeon).", "The learned potential PET-OMat, screening and relaxations of candidate slabs, 4 runs (at most 96 atoms): from 74 s (1 face) to 6.5 min (12 faces) on 16 vCPUs, summing to 13 min.", "r²SCAN+U single point, 19 runs (spin-polarised): from 8 s (28 atoms, 48 k-points) to 20 min (140 atoms, 50 k-points, cell with vacuum) on 16 vCPUs, summing to 86 min.", "r²SCAN+U single point, 2 runs (14 atoms, spin-polarised): 18 s (108 k-points) and 28 s (80 k-points) on 4 vCPUs (Intel Xeon).", "r²SCAN+U relaxation in a fixed cell, 4 runs (spin-polarised, cell with vacuum): from 96 s (84 atoms, 4 k-points, 6 steps) to 3.5 min (140 atoms, 6 k-points, 5 steps) on 16 vCPUs, summing to 9.1 min.", "r²SCAN+U single point with band energies, 2 runs (140 atoms, spin-polarised, cell with vacuum): 4.3 min (9 k-points, bands at 16 k-points) and 7.2 min (8 k-points, bands at 18 k-points) on 16 vCPUs (AMD EPYC).", "r²SCAN+U single point with band energies (14 atoms, 48 k-points, bands at 1 k-point, spin-polarised): 15 s on 4 vCPUs (Intel Xeon).", "HSE06 single point with band energies (14 atoms, 48 k-points, bands at 1 k-point, spin-polarised): 13 s on 16 vCPUs (AMD EPYC).", "HSE06 single point, 2 runs (84 atoms, spin-polarised, cell with vacuum): 3.5 min (4 k-points) and 7.5 min (6 k-points) on 16 vCPUs (AMD EPYC).", "Together these used 35 vCPU-hours.", "These runs were for 5 cuts of its faces together."]}}